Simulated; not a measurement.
{"formula": "Fe7Ga12", "space_group": "P-1", "property": "orbital make-up of the electronic states", "method": {"name": "r²SCAN, with Löwdin's projections of the states", "program": "our DFT code", "known_error": "In our tests on 61 crystals, our DFT code and VASP agreed within 0.05 eV on a centre and 1 point on a share nine times in ten, but another choice of orbitals often changes a share by 10 to 60% of itself, and typically moves a centre by 0.1 eV, or by 0.3 for an early metal's d and 0.7 for a metal's p."}, "notes": ["Our DFT code projects the states on free atoms' orbitals, made orthogonal by Löwdin's method, and our own script averages over energy, so counts and shares are approximate.", "A shell's centre is the mean energy of the middle 80% of its filled states, over all its element's atoms, and its marks are the means around their 10% and 90% points. Its count includes its share of the bonds, so a formally empty shell has one too.", "Energies are from the Fermi level, and states are counted down to −12 eV, or −17 for Ga 4s and Ga 4p. A shell may have gaps between its marks, so its centre is a mean and needn't be a level. Weight in a distant band can pull a mark far out, and the centre too.", "Densities of states are of both spins, and are converged to about 5%, except beside narrow peaks and in dips. Those at the Fermi level are averaged over about 0.1 eV, so beside a steep edge they take in its tail.", "The rest of the states lies in shells that aren't named, such as most elements' outer s, or in no orbital, as between the atoms. Most metals' empty p shells aren't projected on, so their neighbours' counts and shares take in part of that weight.", "The remaining notes are on the crystal's structure and ground state.", "r²SCAN puts the magnetic metals Cr, Fe and Co too low in energy beside many of their compounds, so one that has been made can seem unstable, most of all where that element is among its competing phases.", "r²SCAN can give a metal moments that are too large, or that the real one lacks, and can choose the wrong order."], "caution": "The crystal's structure or ground state is in some doubt; see the notes after the results.", "structure": {"cell": {"a": 4.972, "b": 6.224, "c": 8.885, "alpha": 88.4, "beta": 78.01, "gamma": 82.71}, "sites": [["Fe", "1a", 0, 0, 0], ["Fe", "2i", 0.087, 0.362, 0.098], ["Fe", "2i", 0.2335, 0.5254, 0.5899], ["Fe", "2i", 0.4398, 0.8317, 0.4311], ["Ga", "2i", 0.0948, 0.1822, 0.5027], ["Ga", "2i", 0.2191, 0.2831, 0.821], ["Ga", "2i", 0.2755, 0.8662, 0.7213], ["Ga", "2i", 0.2751, 0.9953, 0.2007], ["Ga", "2i", 0.2949, 0.5106, 0.3035], ["Ga", "2i", 0.3807, 0.6901, 0.9822]], "relaxed_in": "r²SCAN", "starting_structure": "a guess, made by putting other elements into another crystal's structure, and relaxing or resizing it with learned potentials"}, "values": {"filled_shells": {"Fe 3d": {"electrons_per_atom": 6.8, "centre_eV": -2.69, "lower_mark_eV": -4.6, "upper_mark_eV": -0.9}, "Ga 4s": {"electrons_per_atom": 1.1, "centre_eV": -6.74, "lower_mark_eV": -10.7, "upper_mark_eV": -2.3}, "Ga 4p": {"electrons_per_atom": 2.2, "centre_eV": -4.4, "lower_mark_eV": -9.3, "upper_mark_eV": -1.2}}, "states_at_the_fermi_level_per_eV_per_atom": 0.41, "mean_states_per_eV_per_atom_in_ranges_from_the_fermi_level": {"−1.5 to 0 eV": 0.51, "−0.3 to 0 eV": 0.37, "0 to 0.3 eV": 0.4, "0 to 1.5 eV": 0.62}, "shares_at_the_fermi_level_percent": {"Fe 3d": 64, "Ga 4p": 24, "Ga 4s": 8, "the rest": 4}, "states_at_the_fermi_level_per_eV_per_atom_of_its_element": {"Fe 3d": 0.71, "Ga 4s": 0.049, "Ga 4p": 0.15}}, "ground_state": {"method": "r²SCAN", "program": "our DFT code", "energy_above_hull_meV_per_atom": 50, "magnetic_order": "ferromagnetic", "kind_of_order_is_decided_in_this_method": false}, "notes_on_the_results": {"notes": ["Within 1.5 eV of the Fermi level the density of states, per eV and atom and averaged over about 0.1 eV, is highest (0.91) at the lower end of that range. Within 1.5 eV of the Fermi level it is lowest (0.34) at −0.35 eV.", "The remaining notes are on the crystal's structure and ground state.", "The magnetic order is undecided, since the lowest states are too close to rank with confidence."]}, "run_times": {"this_property": ["Our DFT code, r²SCAN single point with density of states (19 atoms, 192 k-points, 1,232-point k-mesh for the density of states, spin-polarised): 5.5 min on 16 vCPUs (AMD EPYC)."]}}